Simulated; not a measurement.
{"formula": "WB3", "space_group": "R-3m", "property": "electric field gradients and quadrupole couplings", "method": {"name": "r²SCAN", "program": "dft", "known_error": "In our tests on 74 crystals, 83 quadrupole couplings of various elements lay typically 10% from the measured ones, and within 25% four times in five, though small ones can be far off."}, "notes": ["The gradients are for atoms at rest. Vzz is the tensor's principal value of largest size. A coupling is the size of eQVzz/h, for the isotope's tabulated quadrupole moment Q (Stone, IAEA, INDC(NDS)-0833, 2021).", "Spin–orbit coupling is left out, which can move the gradients at and beside W. In our tests it moved some heavy elements' by next to nothing, and Bi's in Bi₂Se₃ by over half.", "We haven't compared a gradient at W with measurement, so the known error doesn't cover it."], "caution": "Some of these results are doubtful; see the notes after them.", "values": {"sites": {"W": {"Vzz_1e21_V_per_m2": 7.04, "asymmetry": 0.0}, "B": {"Vzz_1e21_V_per_m2": 0.64, "asymmetry": 0.28, "Vzz_axis": "at 90° to its shortest bond (to B)", "isotope": "11B", "quadrupole_coupling_size_MHz": 0.63, "highest_NQR_line_MHz": 0.319}}}, "structure": {"cell": {"a": 5.197, "c": 9.378}, "sites": [["W", "6c", 0, 0, 0.166], ["B", "18f", 0.3351, 0, 0]], "relaxed_in": "r²SCAN", "starting_structure": "a calculated one from the Open Quantum Materials Database"}, "ground_state": {"method": "r²SCAN", "program": "dft", "energy_above_hull_meV_per_atom": 0, "magnetic_order": "none"}, "notes_on_the_results": {"notes": ["By Löwdin's projections, B's p orbital along the axis of Vzz holds 0.86 electrons, and the two across it 0.86 each on average. These counts move charge from anions to cations, so they compare only between sites with like neighbours, and to about 0.03 electron. In our tests an imbalance of under 0.2 electron followed the gradient poorly.", "At W, a coarser mesh of k-points may change the gradient by up to a quarter, or by 0.04 × 10²¹ V/m² where it is small."]}, "run_times": {"this_property": ["r²SCAN single point with electric field gradients, 2 runs (8 atoms): 5 s (3,087 k-points) and 9 s (6,250 k-points) on 16 vCPUs (AMD EPYC).", "r²SCAN single point (8 atoms, 1,350 k-points): 8 s on 4 vCPUs (AMD EPYC).", "Together these used 4.3 vCPU-minutes."]}}